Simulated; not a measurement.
{"formula": "Sn2P2S6", "space_group": "Pc", "property": "the gap and the moments in a hybrid functional", "method": {"name": "a hybrid functional, starting from the crystal as relaxed in r²SCAN", "program": "dft", "settings": {"hybrid": "B3LYP"}, "run_in": "B3LYP", "as_run": ["The DFT code calculated the crystal as relaxed in r²SCAN, with no atom moved, in B3LYP, which has 20% exact exchange at every range, with parameters fitted to molecules."], "in_general": "Bands and any moments are made self-consistent in the hybrid from the ground state's magnetic order, with atoms held and without spin–orbit coupling. The less a crystal screens, the more exact exchange it needs. In our tests against 125 nonmagnetic solids' measured gaps, HSE06 was mostly nearer where PBE0 gave under 5 eV, which averaged 0.5 too wide. PBE0 was nearer above. Beyond 6.5 eV both fell short. The DFT code gives the levels and the moments, and our own scripts find the band edges among them."}, "notes": ["The DFT code calculated the crystal as relaxed in r²SCAN, with no atom moved, in B3LYP, which has 20% exact exchange at every range, with parameters fitted to molecules."], "structure": {"cell": {"a": 6.601, "b": 7.577, "c": 11.885, "beta": 123.88}, "sites": [["Sn", "2a", 0, 0.1042, 0], ["Sn", "2a", 0.4599, 0.3623, 0.5175], ["P", "2a", 0.08, 0.3628, 0.6414], ["P", "2a", 0.3289, 0.1435, 0.7708], ["S", "2a", 0.101, 0.0527, 0.2494], ["S", "2a", 0.3121, 0.4507, 0.1524], ["S", "2a", 0.4889, 0.0681, 0.6723], ["S", "2a", 0.5569, 0.2309, 0.9612], ["S", "2a", 0.8575, 0.2513, 0.4562], ["S", "2a", 0.905, 0.4525, 0.726]], "relaxed_in": "r²SCAN", "starting_structure": "a measured one from the Crystallography Open Database"}, "values": {"band_gap_by_B3LYP_in_eV": 3.31}, "notes_on_the_results": {"notes": ["Band gap (B3LYP): 3.31 eV, indirect, from a point near k = (0.06, 0.29, −0.07) to a point near k = (0.5, 0.21, −1). The least direct gap is 3.39 eV, at the zone-boundary point k = (0.5, 0, −1). r²SCAN's own gap is 2.38 eV, and its least direct gap is 2.45 eV. Here k is in the reciprocal axes of the conventional cell."]}, "run_times": {"this_calculation": ["B3LYP single point with band energies (20 atoms, 24 k-points, bands at 9 k-points): 87 s on 32 vCPUs (Intel Xeon)."]}}